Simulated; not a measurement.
{"formula": "Nd3Te4", "space_group": "I-43d", "property": "plasma frequency and Fermi velocity", "method": {"name": "r²SCAN+rVV10", "program": "Our DFT code and BoltzTraP2 26.3.1", "known_error": "In our tests on 28 metals, its plasma frequencies missed the measured ones by 13% in the median and were mostly too high, most of all in the magnets Fe and FeSn, at 1.7 and 2.6 times the measured."}, "notes": ["BoltzTraP2 interpolated the bands from 56 irreducible k-points. The sums over the Fermi surface are at 300 K, without spin–orbit coupling. The plasma frequency is Drude's, unscreened. All electrons are taken to have one mean free path λ, which isn't calculated. Correlations that make electrons heavier are left out.", "The remaining notes are on the crystal's structure and ground state.", "Nd is calculated as trivalent, with its 4f electrons held in the core, so their moment and levels are left out. Its PAW file is pslibrary's, regenerated with an added f projector that was set by agreement with VASP.", "The ground state's values with spin–orbit coupling are our DFT code's without it, plus the changes that VASP finds in r²SCAN, since our DFT code can't add it with our PAW files that hold 4f electrons in the core."], "structure": {"cell": {"a": 9.501}, "sites": [["Nd", "12a", 0.375, 0, 0.25], ["Te", "16c", 0.0743, 0.0743, 0.0743]], "relaxed_in": "r²SCAN+rVV10", "starting_structure": "a measured one from the Crystallography Open Database"}, "values": {"plasma_frequency_eV": 2.42, "rms_fermi_velocity_1e5_m_per_s": 3.24, "resistivity_times_mean_free_path_1e-16_ohm_m2": 27.6}, "ground_state": {"method": "r²SCAN+rVV10", "program": "our DFT code", "energy_above_hull_meV_per_atom": 41, "magnetic_order_without_4f_moments": "none"}, "notes_on_the_results": {"notes": ["On their own k-mesh, these sums have 0.65 states per eV and atom at the Fermi level."]}, "run_times": {"this_property": ["Our DFT code, r²SCAN+rVV10 single point with band energies, 5 runs (14 atoms, 5×5×5 k-mesh): from 10 s (bands at 16 k-points) to 76 s (bands at 320 k-points) on 16 vCPUs (AMD EPYC), summing to 3.0 min.", "BoltzTraP2, band interpolation and Boltzmann transport, 3 runs (14 atoms): from 2 s (5 bands, 16 irreducible k-points) to 2 s (5 bands, 56 irreducible k-points) on 4 vCPUs (Intel Xeon), summing to 6 s.", "Together these used 49 vCPU-minutes."]}}